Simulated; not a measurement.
{"formula": "C4H3BrN2", "space_group": "P2_1/c", "property": "spin–orbit splittings at the band edges", "method": {"name": "r²SCAN with spin–orbit coupling", "program": "dft", "known_error": "In our tests on 11 semiconductors with no atom heavier than tellurium, r²SCAN's split-off energies were typically 5% under the measured ones (in Carrier and Wei, arXiv:cond-mat/0403409), while its gaps are usually too narrow, and its spin splittings have had only one test against measurement (Sakano et al., arXiv:1205.3005)."}, "notes": ["The bands, and so the gap, were made self-consistent with spin–orbit coupling, with no atom moved.", "The crystal has an inversion, which with time reversal keeps every level twofold, so no band's spins are split.", "Coordinates of k are in the reciprocal axes of the conventional cell.", "The remaining notes are on the crystal's structure and ground state.", "In a crystal of molecules, the gap in r²SCAN+rVV10 was typically 35 to 45% narrower than by G₀W₀ in our tests."], "structure": {"cell": {"a": 6.094, "b": 12.438, "c": 6.959, "beta": 115.28}, "sites": [["C", "4e", 0.0069, 0.1854, 0.3577], ["C", "4e", 0.0147, 0.1322, 0.8723], ["C", "4e", 0.2326, 0.6876, 0.1697], ["C", "4e", 0.3381, 0.7131, 0.6725], ["H", "4e", 0.1002, 0.1102, 0.3627], ["H", "4e", 0.1169, 0.0584, 0.8901], ["H", "4e", 0.5232, 0.7071, 0.6885], ["N", "4e", 0.1311, 0.2238, 0.8784], ["N", "4e", 0.213, 0.6223, 0.6513], ["Br", "4e", 0.4175, 0.5611, 0.2097]], "relaxed_in": "r²SCAN+rVV10", "starting_structure": "a measured one from the Crystallography Open Database"}, "values": {"r²SCAN_gap_without_the_coupling_eV": 3.35, "r²SCAN_gap_with_the_coupling_eV": 3.35, "valence_top_at": "near k = (0.53, 0, −0.22)", "conduction_bottom_at": "Γ", "valence_spin_splitting_meV": 0, "valence_spin_splitting_coefficient_α_eV_Å": 0, "conduction_spin_splitting_meV": 0, "conduction_spin_splitting_coefficient_α_eV_Å": 0}, "ground_state": {"method": "r²SCAN+rVV10", "program": "dft", "energy_above_hull_meV_per_atom": 359, "magnetic_order": "none"}, "notes_on_the_results": {"notes": ["Without the coupling, neither edge is a threefold level that lies clear of the other bands, so no split-off energy is given.", "The remaining notes are on the crystal's structure and ground state.", "Its volume ends 5% smaller than in the measured structure from which it began. The calculation leaves out thermal and zero-point expansion."]}, "run_times": {"this_property": ["r²SCAN single point (40 atoms, 20 k-points): 15 s on 4 vCPUs (AMD EPYC).", "r²SCAN single point (40 atoms, 108 k-points): 17 s on 16 vCPUs (AMD EPYC).", "r²SCAN single point with band energies, 3 runs (40 atoms, 20 k-points): from 8 s (bands at 38 k-points) to 14 s (bands at 81 k-points) on 16 vCPUs (AMD EPYC), summing to 30 s.", "r²SCAN+SOC single point with band energies (40 atoms, 20 k-points, with a search for the band edges over many further k-points): 26 s on 16 vCPUs (AMD EPYC).", "Together these used 20 vCPU-minutes."]}}